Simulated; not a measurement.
{"formula": "CuHg2AlSe4", "space_group": "I-4", "property": "Raman spectrum", "method": {"name": "harmonic modes at Γ, from force constants by displacements in r²SCAN+rVV10, and Born charges and Raman tensors by perturbation theory in r²SCAN, with Placzek's formula for a powder's areas at 532 nm and 300 K, off resonance", "program": "The DFT code, with our own scripts for the modes, their symmetries and their areas", "known_error": "In our tests on 40 insulators, half of 110 measured Raman lines were met within 1.4%, and nine in ten within 7%."}, "notes": ["Strongest means of largest area. Widths aren't calculated, and a narrow line may stand taller.", "Only a few kinds of bond are examined in naming a mode's motion, so it may also stretch others.", "The values leave out spin–orbit coupling.", "The remaining notes are on the crystal's structure and ground state.", "r²SCAN+rVV10 puts Cu's and Ag's filled d levels too high, so such a compound's gap is typically 0.6 to 1.1 eV too narrow, and can close."], "caution": "Some of these results are doubtful; see the notes after them.", "values": {"lines_allowed_by_symmetry": 15, "strongest_line_cm-1": null, "strongest_line_percent_of_area": null, "strongest_line_efficiency_1e-9_per_cm_per_sr": null, "total_efficiency_1e-9_per_cm_per_sr": null, "lines": [{"frequency_cm-1": 27, "symmetry": "E", "area_percent_of_strongest": null, "kinetic_energy_and_motion": "Hg 77%, Se 18%"}, {"frequency_cm-1": 38, "symmetry": "B", "area_percent_of_strongest": null, "kinetic_energy_and_motion": "Hg 57%, Se 22%, Cu 20%"}, {"frequency_cm-1": 45, "symmetry": "B", "area_percent_of_strongest": null, "kinetic_energy_and_motion": "Hg 66%, Se 23%"}, {"frequency_cm-1": 71, "symmetry": "E", "area_percent_of_strongest": null, "kinetic_energy_and_motion": "Se 36%, Cu 30%, Hg 27%"}, {"frequency_cm-1": 126, "symmetry": "E", "area_percent_of_strongest": null, "kinetic_energy_and_motion": "Se 43%, Hg 28%, Cu 25%"}, {"frequency_cm-1": 134, "symmetry": "B", "area_percent_of_strongest": null, "kinetic_energy_and_motion": "Cu 44%, Se 41%"}, {"frequency_cm-1": 165, "symmetry": "E", "area_percent_of_strongest": null, "kinetic_energy_and_motion": "Se 83%, Hg 16%"}, {"frequency_cm-1": 165, "symmetry": "A", "area_percent_of_strongest": null, "kinetic_energy_and_motion": "Se 100%"}, {"frequency_cm-1": 167, "symmetry": "B", "area_percent_of_strongest": null, "kinetic_energy_and_motion": "Se 84%"}, {"frequency_cm-1": 170, "symmetry": "A", "area_percent_of_strongest": null, "kinetic_energy_and_motion": "Se 100%"}, {"frequency_cm-1": 188, "symmetry": "E", "area_percent_of_strongest": null, "kinetic_energy_and_motion": "Se 63%, Cu 33%; stretches Cu–Se"}, {"frequency_cm-1": 200, "symmetry": "B", "area_percent_of_strongest": null, "kinetic_energy_and_motion": "Se 72%, Cu 25%; stretches Cu–Se"}, {"frequency_cm-1": 202, "symmetry": "A", "area_percent_of_strongest": null, "kinetic_energy_and_motion": "Se 100%"}, {"frequency_cm-1": 337, "symmetry": "E", "area_percent_of_strongest": null, "kinetic_energy_and_motion": "Al 82%, Se 18%; stretches Al–Se"}, {"frequency_cm-1": 357, "symmetry": "B", "area_percent_of_strongest": null, "kinetic_energy_and_motion": "Al 82%, Se 17%; stretches Al–Se"}], "optical_modes_by_where_symmetry_allows_them": {"Raman": "3A", "Raman and infrared": "6B + 6E"}, "mean_electronic_permittivity": null}, "structure": {"cell": {"a": 5.887, "c": 11.466}, "sites": [["Cu", "2a", 0, 0, 0], ["Hg", "2b", 0, 0, 0.5], ["Hg", "2c", 0, 0.5, 0.25], ["Al", "2d", 0, 0.5, 0.75], ["Se", "8g", 0.21, 0.2506, 0.8758]], "relaxed_in": "r²SCAN+rVV10", "starting_structure": "a calculated one from the Alexandria database"}, "ground_state": {"method": "r²SCAN+rVV10", "program": "dft", "energy_above_hull_meV_per_atom": 7, "magnetic_order": "none"}, "notes_on_the_results": {"notes": ["In r²SCAN+rVV10 the crystal has almost no gap, so any laser would be in resonance.", "In r²SCAN+rVV10 the least direct gap is only 0.15 eV, under our limit of 0.3 eV, below which the response to a field may not be converged.", "In r²SCAN+rVV10 the least direct gap is only 0.15 eV, under our limit of 0.7 eV, below which a response of third order depends strongly on the gap, and may not be converged. So the lines' areas, the permittivity and any longitudinal frequency are unsettled, and nothing that rests on them counts as a value.", "Its lines under 50 cm⁻¹ aren't counted among the strongest, in the shares or in the efficiencies. They lie close to the laser's own line, and their areas go nearly as the inverse square of an unsure frequency. As calculated, and in percent of the strongest line above 50 cm⁻¹, those areas are 40 at 27, 31 at 38 and 108 at 45 cm⁻¹.", "By the unsettled areas, the line of largest area above 50 cm⁻¹, at 170 cm⁻¹ and of symmetry A, has an efficiency of 23429 × 10⁻⁹ per cm and steradian, and 24% of the area of all the transverse lines above 50 cm⁻¹. Together, they have 96156 × 10⁻⁹ per cm and steradian.", "The line at 202 cm⁻¹ is 70% as strong as the strongest, so the calculation's error could make them change places.", "In the vibration at 170 cm⁻¹, with the largest move of an atom taken as 0.1 Å, the first-order changes of length include +0.08 Å for Cu–Se (2.39 Å long), +0.02 Å for Al–Se (2.40 Å long) and −0.07 to −0.05 Å for Hg–Se (2.66 to 2.68 Å long).", "With a least direct gap of only 0.15 eV in r²SCAN+rVV10, the Raman strengths are rough, and in our test a gap of 1.2 eV gave ZnO the wrong strongest line. They grow fast as a gap narrows, so any error in the gap shows in them, and a laser of 2.33 eV that is near the real gap, or above it, gives other strengths, by resonance.", "Polar modes are given at their transverse frequencies, with only the Raman area that is scattered within about 15 cm⁻¹ of those. Their longitudinal and oblique waves scatter at other frequencies, up to 366 cm⁻¹, and are left out of the lines, the total and the shares.", "A separate calculation of its harmonic spectrum, by frozen waves, found no imaginary mode at its own wavevectors."]}, "run_times": {"this_property": ["r²SCAN+rVV10 finite-difference Γ-point phonons with their ground state, 2 runs (8 atoms): 1.9 min (200 k-points) and 4.3 min (800 k-points) on 16 vCPUs (AMD EPYC).", "r²SCAN DFPT permittivity and Born charges with their ground state (8 atoms, 200 k-points, 12×12×12 k-mesh for the density and further k-points of its own for the field's response): 91 s on 16 vCPUs (AMD EPYC).", "r²SCAN DFPT Raman tensors and χ⁽²⁾ with their ground state (8 atoms, 4×4×4 k-mesh, 13×13×13 k-mesh for the density and further k-points of its own for the field's response): 11 min on 16 vCPUs (AMD EPYC).", "Together these used 5.1 vCPU-hours."]}}